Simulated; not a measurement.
{"formula": "C30H22F10N2O4", "space_group": "P-1", "property": "electric field gradients and quadrupole couplings", "method": {"name": "r²SCAN+rVV10", "program": "dft", "known_error": "In our tests on 74 crystals, 83 quadrupole couplings of various elements lay typically 10% from the measured ones, and within 25% four times in five, though small ones can be far off."}, "notes": ["The gradients are for atoms at rest. Vzz is the tensor's principal value of largest size. A coupling is the size of eQVzz/h, for the isotope's tabulated quadrupole moment Q (Stone, IAEA, INDC(NDS)-0833, 2021). A site's number counts its element's sites in the structure's order.", "Our tests had no ²H, and no ¹⁴N in a molecule. Where water or a CH₃, NH₃ or NH₄ group turns, a measured coupling is an average, and can be far smaller.", "The remaining notes are on the crystal's structure and ground state.", "In a crystal of molecules, the gap in r²SCAN+rVV10 was typically 35 to 45% narrower than by G₀W₀ in our tests."], "values": {"sites": {"C1": {"Vzz_1e21_V_per_m2": 2.78, "asymmetry": 0.47}, "C2": {"Vzz_1e21_V_per_m2": 2.17, "asymmetry": 0.38}, "C3": {"Vzz_1e21_V_per_m2": -3.23, "asymmetry": 0.17}, "C4": {"Vzz_1e21_V_per_m2": 4.54, "asymmetry": 0.24}, "C5": {"Vzz_1e21_V_per_m2": 0.67, "asymmetry": 0.39}, "C6": {"Vzz_1e21_V_per_m2": 3.18, "asymmetry": 0.28}, "C7": {"Vzz_1e21_V_per_m2": 4.3, "asymmetry": 0.4}, "C8": {"Vzz_1e21_V_per_m2": 1.77, "asymmetry": 0.45}, "C9": {"Vzz_1e21_V_per_m2": -2.24, "asymmetry": 0.78}, "C10": {"Vzz_1e21_V_per_m2": 2.27, "asymmetry": 0.22}, "C11": {"Vzz_1e21_V_per_m2": 3.19, "asymmetry": 0.21}, "C12": {"Vzz_1e21_V_per_m2": 4.38, "asymmetry": 0.26}, "C13": {"Vzz_1e21_V_per_m2": 4.46, "asymmetry": 0.27}, "C14": {"Vzz_1e21_V_per_m2": 4.21, "asymmetry": 0.42}, "C15": {"Vzz_1e21_V_per_m2": 0.7, "asymmetry": 0.47}, "H1": {"Vzz_1e21_V_per_m2": 2.89, "asymmetry": 0.07, "isotope": "2H", "quadrupole_coupling_size_MHz": 0.2, "highest_NQR_line_MHz": 0.153}, "H2": {"Vzz_1e21_V_per_m2": 2.8, "asymmetry": 0.04, "isotope": "2H", "quadrupole_coupling_size_MHz": 0.194, "highest_NQR_line_MHz": 0.147}, "H3": {"Vzz_1e21_V_per_m2": 3.45, "asymmetry": 0.17, "isotope": "2H", "quadrupole_coupling_size_MHz": 0.239, "highest_NQR_line_MHz": 0.189}, "H4": {"Vzz_1e21_V_per_m2": 3.14, "asymmetry": 0.17, "isotope": "2H", "quadrupole_coupling_size_MHz": 0.217, "highest_NQR_line_MHz": 0.172}, "H5": {"Vzz_1e21_V_per_m2": 2.79, "asymmetry": 0.03, "isotope": "2H", "quadrupole_coupling_size_MHz": 0.193, "highest_NQR_line_MHz": 0.146}, "H6": {"Vzz_1e21_V_per_m2": 2.82, "asymmetry": 0.1, "isotope": "2H", "quadrupole_coupling_size_MHz": 0.195, "highest_NQR_line_MHz": 0.151}, "H7": {"Vzz_1e21_V_per_m2": 2.82, "asymmetry": 0.03, "isotope": "2H", "quadrupole_coupling_size_MHz": 0.195, "highest_NQR_line_MHz": 0.148}, "H8": {"Vzz_1e21_V_per_m2": 2.85, "asymmetry": 0.08, "isotope": "2H", "quadrupole_coupling_size_MHz": 0.197, "highest_NQR_line_MHz": 0.152}, "H9": {"Vzz_1e21_V_per_m2": 2.82, "asymmetry": 0.04, "isotope": "2H", "quadrupole_coupling_size_MHz": 0.195, "highest_NQR_line_MHz": 0.148}, "H10": {"Vzz_1e21_V_per_m2": 2.81, "asymmetry": 0.02, "isotope": "2H", "quadrupole_coupling_size_MHz": 0.194, "highest_NQR_line_MHz": 0.146}, "H11": {"Vzz_1e21_V_per_m2": 2.81, "asymmetry": 0.03, "isotope": "2H", "quadrupole_coupling_size_MHz": 0.194, "highest_NQR_line_MHz": 0.147}, "O1": {"Vzz_1e21_V_per_m2": -14.4, "asymmetry": 0.4, "isotope": "17O", "quadrupole_coupling_size_MHz": 8.93, "highest_NQR_line_MHz": 2.6}, "O2": {"Vzz_1e21_V_per_m2": 15.7, "asymmetry": 0.71, "isotope": "17O", "quadrupole_coupling_size_MHz": 9.72, "highest_NQR_line_MHz": 2.7}, "N": {"Vzz_1e21_V_per_m2": -5.9, "asymmetry": 0.34, "Vzz_axis": "at 89° to the line to its nearest atom, an H", "isotope": "14N", "quadrupole_coupling_size_MHz": 2.92, "highest_NQR_line_MHz": 2.44}, "F1": {"Vzz_1e21_V_per_m2": 28.8, "asymmetry": 0.08}, "F2": {"Vzz_1e21_V_per_m2": 29.0, "asymmetry": 0.12}, "F3": {"Vzz_1e21_V_per_m2": 29.3, "asymmetry": 0.11}, "F4": {"Vzz_1e21_V_per_m2": 28.9, "asymmetry": 0.12}, "F5": {"Vzz_1e21_V_per_m2": 29.2, "asymmetry": 0.14}}}, "structure": {"cell": {"a": 6.904, "b": 7.102, "c": 13.941, "alpha": 92.09, "beta": 105.03, "gamma": 90.39}, "sites": [["C", "2i", 0.0243, 0.0131, 0.0566], ["C", "2i", 0.1574, 0.1549, 0.2694], ["C", "2i", 0.1723, 0.2559, 0.1877], ["C", "2i", 0.2116, 0.4882, 0.7586], ["C", "2i", 0.1996, 0.1327, 0.4525], ["C", "2i", 0.2167, 0.24, 0.3643], ["C", "2i", 0.2372, 0.6123, 0.6884], ["C", "2i", 0.247, 0.4411, 0.2], ["C", "2i", 0.2575, 0.5405, 0.8594], ["C", "2i", 0.2908, 0.4244, 0.3759], ["C", "2i", 0.3076, 0.5262, 0.2945], ["C", "2i", 0.3115, 0.7929, 0.7176], ["C", "2i", 0.3327, 0.7226, 0.8873], ["C", "2i", 0.3595, 0.8476, 0.8175], ["C", "2i", 0.3917, 0.723, 0.3098], ["H", "2i", 0.0963, 0.0133, 0.259], ["H", "2i", 0.0972, 0.0118, 0.4304], ["H", "2i", 0.1306, 0.2666, 0.0364], ["H", "2i", 0.1566, 0.3086, 0.8987], ["H", "2i", 0.1467, 0.2223, 0.5054], ["H", "2i", 0.2571, 0.5182, 0.1355], ["H", "2i", 0.3298, 0.8037, 0.3628], ["H", "2i", 0.3336, 0.4921, 0.4496], ["H", "2i", 0.3606, 0.7967, 0.2406], ["H", "2i", 0.3457, 0.0797, 0.4922], ["H", "2i", 0.4458, 0.2766, 0.6593], ["O", "2i", 0.0156, 0.11, 0.891], ["O", "2i", 0.2265, 0.4266, 0.9287], ["N", "2i", 0.1116, 0.1805, 0.0897], ["F", "2i", 0.1364, 0.3148, 0.7292], ["F", "2i", 0.1885, 0.5586, 0.5923], ["F", "2i", 0.3337, 0.9133, 0.6498], ["F", "2i", 0.3724, 0.7806, 0.9829], ["F", "2i", 0.4303, 1.0212, 0.8467]], "relaxed_in": "r²SCAN+rVV10", "starting_structure": "a measured one from the Crystallography Open Database"}, "ground_state": {"method": "r²SCAN+rVV10", "program": "dft", "energy_above_hull_meV_per_atom": 320, "magnetic_order": "none"}, "notes_on_the_results": {"notes": ["By Löwdin's projections, N's p orbital along the axis of Vzz holds 1.54 electrons, and the two across it 1.25 each on average. These counts move charge from anions to cations, so they compare only between sites with like neighbours, and to about 0.03 electron. In our tests such counts followed large changes of a gradient, but not always those of about 10%.", "The remaining notes are on the crystal's structure and ground state.", "Its volume ends 7% smaller than in the measured structure from which it began. The calculation leaves out thermal and zero-point expansion."]}, "run_times": {"this_property": ["r²SCAN+rVV10 single point with electric field gradients (68 atoms, 72 k-points): 30 s on 16 vCPUs (AMD EPYC).", "r²SCAN+rVV10 single point (68 atoms, 72 k-points): 62 s on 16 vCPUs (AMD EPYC).", "Together these used 25 vCPU-minutes."]}}